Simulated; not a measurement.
{"formula": "La3LuBeS7", "space_group": "P6_3", "property": "Bader charges", "method": {"name": "r²SCAN, with Bader's analysis of the density", "program": "our DFT code", "known_error": "In our tests on over 100 crystals, our DFT code's and VASP's mean charges of an element differed by 0.01 e in the median, and by about 0.3 e at most, in perchlorates, where our DFT code's match a calculation with all the electrons."}, "notes": ["A Bader charge is not an oxidation state: in a salt it's usually smaller, and in an alloy it also counts how the atoms share the space.", "Our own script averages the atoms' charges, and gives any maximum of the density on a bond between two like atoms of a non-metal or metalloid to those atoms.", "The remaining notes are on the crystal's structure and ground state.", "The gap in r²SCAN is typically 20 to 30% too narrow, by our tests."], "values": {"mean_charges_e": {"La": 1.95, "Lu": 1.86, "Be": 1.68, "S": -1.34}, "mean_basin_volumes_Å3": {"La": 21.6, "Lu": 12.7, "Be": 2.1, "S": 29.2}}, "structure": {"cell": {"a": 10.272, "c": 6.22}, "sites": [["La", "6c", 0.1397, 0.3968, 0], ["Lu", "2a", 0, 0, 0.2971], ["Be", "2b", "1/3", "2/3", 0.4118], ["S", "2b", "1/3", "2/3", 0.7585], ["S", "6c", 0.085, 0.2364, 0.5492], ["S", "6c", 0.1151, 0.5944, 0.2806]], "relaxed_in": "r²SCAN", "starting_structure": "a calculated one from the Materials Project"}, "ground_state": {"method": "r²SCAN", "program": "our DFT code", "energy_above_hull_meV_per_atom": 95, "magnetic_order": "none"}, "run_times": {"this_property": ["Our DFT code, r²SCAN single point with Bader charges (24 atoms, 96 k-points): 23 s on 16 vCPUs (AMD EPYC)."]}}